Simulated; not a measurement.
{"formula": "LiY2OsO6", "space_group": "P2_1/c", "property": "band gap", "method": {"name": "HSE06, without phonons or spin–orbit coupling", "program": "dft", "known_error": "In our one test on a magnet of a 4d or 5d metal HSE06's gap was about 2 eV wider than the measured one, and in 44 magnetic insulators of 3d metals it missed by 0.7 eV on average."}, "notes": ["Whether the gap is direct is judged in the zone of the magnetic cell, which is twice as large as the crystal's primitive cell and folds its bands.", "Spin–orbit coupling, which is left out, may change this gap.", "The remaining notes are on the crystal's structure and ground state.", "A non-collinear magnetic order, of which none was calculated, may be lower.", "The magnetic orders were compared without spin–orbit coupling, which is strong on Os, and can change which is lowest.", "r²SCAN can choose the wrong magnetic order, or give one to a crystal that really has none."], "caution": "The crystal's structure or ground state is in some doubt; see the notes after the results.", "values": {"band_gap_eV": 2.45, "gap_type": "direct", "least_direct_gap_eV": 2.45, "band_gap_with_spin_orbit_eV": null}, "structure": {"cell": {"a": 5.278, "b": 5.688, "c": 9.164, "beta": 124.12}, "sites": [["Li", "2a", 0, 0, 0], ["Y", "4e", 0.2256, 0.0774, 0.7475], ["Os", "2d", 0.5, 0, 0.5], ["O", "4e", 0.1404, 0.1817, 0.4448], ["O", "4e", 0.2623, 0.706, 0.4359], ["O", "4e", 0.3761, 0.0455, 0.2563]], "relaxed_in": "r²SCAN", "starting_structure": "a calculated one from the Open Quantum Materials Database"}, "ground_state": {"method": "r²SCAN", "program": "dft", "energy_above_hull_meV_per_atom": 0, "band_gap_eV": 1.23, "band_gap_with_spin_orbit_eV": 1.1, "magnetic_order": "antiferromagnetic"}, "notes_on_the_results": {"notes": ["HSE06 with spin–orbit coupling isn't set up here for magnets. The change that the coupling makes in r²SCAN would leave a gap of 2.32 eV, but what it does to this partly filled shell there needn't hold in HSE06.", "The remaining notes are on the crystal's structure and ground state.", "The ground state's band edges weren't searched for again with spin–orbit coupling, so its gap with that may be too wide."]}, "run_times": {"this_property": ["HSE06 single point with band energies (40 atoms, 16 k-points, bands at 1 k-point, spin-polarised): 45 s on 16 vCPUs (AMD EPYC)."]}}